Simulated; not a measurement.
{"formula": "BiMnCr2O8", "space_group": "Cmmm", "property": "relaxed structure and formation energy", "method": {"name": "r²SCAN+U (U = 1.7 eV on Mn and 1 eV on Cr)", "program": "dft", "known_error": "On oxides and halides with a U in our tests, it missed measured formation enthalpies by 0.03 eV per atom and volumes by 1% on average. Its competing phases and elements may have used any of our builds. Put on one zero, their energies agreed within 0.13 meV per atom in nine of ten, but about one magnetic run in fifty ended in another state."}, "notes": ["A learned potential took the relaxation's first steps, and DFT finished it. No distortion of lower symmetry was looked for, except any that an order of spins or orbitals brings, so the crystal may be unstable against one.", "The values with spin–orbit coupling rest on a further run, with no atom moved and the spins started along c. All the others leave it out. In our tests on four compounds of Pb, formation energies lay 0.12 eV per atom below measured enthalpies on average without the coupling, and 0.03 below with it.", "The hull is built from a list of measured and predicted phases of these elements, in the same method. Most of those were relaxed by a learned potential and then loosely by DFT, which in a few left the potential's cell as it was.", "The energies of the metals with a U, and of O₂, F₂ and Cl₂, each have a shift that is fitted to measured formation enthalpies.", "The states at the Fermi level are averaged over about 0.1 eV.", "A label such as O1 counts that element's sites, in the structure's order.", "The formation energy is relative to rhombohedral Bi, Mn's fitted energy, Cr's fitted energy and O₂'s fitted energy.", "Our list of phases has no other structure of this formula, so none was compared.", "r²SCAN+U can choose the wrong magnetic order, or give one to a crystal that really has none."], "caution": "Some of these results are doubtful; see the notes after them.", "structure": {"cell": {"a": 6.413, "b": 6.442, "c": 6.115}, "sites": [["Bi", "2a", 0, 0, 0], ["Mn", "2d", 0, 0, 0.5], ["Cr", "4l", 0, 0.5, 0.2642], ["O", "4g", 0.32, 0, 0], ["O", "4h", 0.3021, 0, 0.5], ["O", "8n", 0, 0.1985, 0.2732]], "relaxed_in": "r²SCAN+U (U = 1.7 eV on Mn and 1 eV on Cr)", "before_relaxation": {"source": "a calculated one from the Alexandria database", "space_group": "Cmmm", "cell": {"a": 6.544, "b": 6.594, "c": 6.234}, "sites": [["Bi", "2a", 0, 0, 0], ["Mn", "2d", 0, 0, 0.5], ["Cr", "4l", 0, 0.5, 0.2617], ["O", "4g", 0.3212, 0, 0], ["O", "4h", 0.3035, 0, 0.5], ["O", "8n", 0, 0.1976, 0.2712]]}}, "values": {"formation_energy_eV_per_atom": -1.727, "energy_above_hull_meV_per_atom": 100, "band_gap_eV": 0.0, "states_at_fermi_level_per_eV_per_atom": 0.18, "unenhanced_sommerfeld_coefficient_mJ_per_K2_per_mol_of_atoms": 0.42, "density_g_per_cm3": 6.52, "volume_Å3_per_atom": 10.53, "magnetic_order": "ferrimagnetic", "kind_of_order_is_decided_in_this_method": true, "net_moment_μB_per_formula_unit": 2.0, "formation_energy_with_spin_orbit_eV_per_atom": -1.688, "band_gap_with_spin_orbit_eV": 0.0, "states_at_fermi_level_with_spin_orbit_per_eV_per_atom": 0.18, "dimensions_of_bonding": 3, "is_polar": false, "nearest_neighbours_Å": {"Mn–O": 1.89, "Cr–O": 1.92, "Bi–O": 2.05}, "neighbours": {"Bi": "6 O (2 at 2.05 and 4 at 2.10 Å) [BiO₆ octahedron, angles 75 to 105°]", "Mn": "6 O (4 at 1.89 and 2 at 1.94 Å) [MnO₆ octahedron, angles 85 to 95°]", "Cr": "6 O (2 at 1.92, 2 at 1.94 and 2 at 1.99 Å) [CrO₆ octahedron, angles 71 to 103°]", "O1": "2 Cr at 1.99 Å and 1 Bi at 2.05 Å", "O2": "2 Cr at 1.92 Å and 1 Mn at 1.94 Å", "O3": "1 Mn at 1.89 Å, 1 Cr at 1.94 Å and 1 Bi at 2.10 Å"}, "shortest_distances_of_other_pairs_Å": {"Cr–Cr": 2.88, "Bi–Mn": 3.06, "Mn–Cr": 3.52, "Bi–Cr": 3.59}, "lowest_mixture_of_other_formulas": [{"formula": "CrO2", "space_group": "P4_2/mnm", "share_of_atoms": 0.375, "formation_energy_eV_per_atom": -2.077, "structure_is_from": "the Materials Project"}, {"formula": "Bi6Cr2O15", "space_group": "Ccc2", "share_of_atoms": 0.287, "formation_energy_eV_per_atom": -1.566, "structure_is_from": "the Materials Project"}, {"formula": "MnO2", "space_group": "P4_2/mnm", "share_of_atoms": 0.25, "formation_energy_eV_per_atom": -1.836, "structure_is_from": "the Materials Project"}, {"formula": "Bi2Cr4O15", "space_group": "P-1", "share_of_atoms": 0.087, "formation_energy_eV_per_atom": -1.592}], "energy_above_that_mixture_meV_per_atom": 100}, "notes_on_the_results": {"notes": ["Through its 6 O, Bi shares edges with 2 Mn, and corners with 8 Cr. Through its 6 O, Mn shares edges with 2 Bi, and corners with 8 Cr. Through its 6 O, Cr shares edges with 2 Cr, and corners with 4 Bi and 4 Mn.", "Occupations of the d shells' natural orbitals, out of 1 for each spin, with U = 1 eV on Cr and 1.7 eV on Mn: Mn, majority 0.99 × 2, 0.98, 0.45, 0.43 and minority 0.34, 0.32, 0.19, 0.16, 0.09; Cr, majority 0.97, 0.89, 0.83, 0.34 × 2 and minority 0.27, 0.26, 0.12, 0.11, 0.08.", "The electrons with a U may settle in several states, and this is the lowest that a search found in this cell.", "It has no gap, as the valence and conduction bands overlap, by at least 0.41 eV.", "With spin–orbit coupling it has no gap, as the valence and conduction bands, of both spins together, overlap by at least 0.41 eV. Without it there is none, as they overlap by at least 0.41 eV. The two overlaps come from different k-points, so a change in them needn't all be the coupling's.", "The crystal comes out as a metal with its U, which suits insulators: a U favours moments, and an order of charges or orbitals that would open a gap can be missed."]}, "run_times": {"relaxation_and_ground_state": ["The learned potential PET-OMat, first guess at the structure, which DFT may not use (12 atoms): 7 s on 4 vCPUs (AMD EPYC).", "r²SCAN+U single point, 21 runs (12 atoms): from 8 s (72 k-points, spin-polarised) to 29 s (200 k-points, spin-polarised, light settings) on 4 vCPUs (AMD EPYC), summing to 4.9 min.", "r²SCAN+U single point, 14 runs (spin-polarised): from 10 s (24 atoms, 5×5×5 k-mesh, light settings) to 64 s (24 atoms, 384 k-points) on 16 vCPUs, summing to 4.8 min.", "r²SCAN+U search for the lowest filling of the orbitals, 2 runs (12 atoms, 32 k-points, spin-polarised, light settings): 12 to 15 s each on 4 vCPUs (AMD EPYC).", "r²SCAN+U relaxation, 4 runs (spin-polarised): from 21 s (12 atoms, 300 k-points, 6 steps) to 35 s (24 atoms, 144 k-points, 5 steps) on 16 vCPUs, summing to 1.9 min.", "r²SCAN+U single point with band energies, 5 runs (12 atoms, 768 k-points, spin-polarised): from 13 s (bands at 34 k-points) to 35 s (bands at 960 k-points) on 16 vCPUs (AMD EPYC), summing to 1.7 min.", "r²SCAN+U single point with density of states (12 atoms, 245 k-points, 1,960-point k-mesh for the density of states, spin-polarised): 14 s on 16 vCPUs (AMD EPYC).", "r²SCAN+U+SOC single point with density of states (12 atoms, 245 k-points, 1,960-point k-mesh for the density of states): 44 s on 16 vCPUs (AMD EPYC).", "r²SCAN+U+SOC single point with band energies (12 atoms, 245 k-points, bands at 18 k-points): 39 s on 16 vCPUs (Intel Xeon).", "Together these used 3.0 vCPU-hours."]}}